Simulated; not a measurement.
{"formula": "Mg2Pd2Sn", "space_group": "P4/mbm", "property": "Mössbauer parameters", "of": {"nucleus": "119Sn"}, "method": {"name": "r²SCAN", "program": "dft", "known_error": "In our tests its isomer shifts missed 27 measured ones by 0.12 mm/s on average, and its splittings were typically a quarter off, and too large for tin(II)."}, "notes": ["The parameters are for atoms at rest. Velocities are for the γ ray of 23.87 keV. The splitting has the sign of eQVzz, for the excited level's tabulated quadrupole moment Q of −132 mb (Stone, IAEA, INDC(NDS)-0833, 2021).", "The isomer shift is against CaSnO₃ or SnO₂, from the density at the nucleus by a straight line that is fitted to the measured shifts of 27 sites. How well it ranks similar crystals hasn't been tested.", "Spin–orbit coupling is left out, which can move the gradients at and beside Sn. In our tests it moved some heavy elements' by next to nothing, and Bi's in Bi₂Se₃ by over half."], "structure": {"cell": {"a": 7.309, "c": 3.345}, "sites": [["Mg", "4g", 0.1521, 0.6521, 0], ["Pd", "4h", 0.3567, 0.8567, 0.5], ["Sn", "2b", 0, 0, 0.5]], "relaxed_in": "r²SCAN", "starting_structure": "a calculated one from the Alexandria database"}, "values": {"sites": {"Sn": {"isomer_shift_mm_per_s": 1.98, "quadrupole_splitting_mm_per_s": -1.28, "Vzz_1e21_V_per_m2": 15.5, "asymmetry": 0, "Vzz_axis": "along c"}}}, "ground_state": {"method": "r²SCAN", "program": "dft", "energy_above_hull_meV_per_atom": 64, "magnetic_order": "none"}, "notes_on_the_results": {"notes": ["By Löwdin's projections, Sn's valence shell holds 1.61 s and 3.19 p electrons, of which the p orbital along the axis of Vzz holds 0.90 electrons, and the two across it 1.15 each on average. These counts move charge from anions to cations, so they compare only between sites with like neighbours, and to about 0.03 electron. In our tests such counts followed large changes of a gradient, but not always those of about 10%. In a few test crystals an s electron was worth about +3.6 mm/s of shift, and a p electron −0.4."]}, "run_times": {"this_property": ["r²SCAN single point with electric field gradients, 2 runs (10 atoms): 8 s (1,078 k-points) and 15 s (2,176 k-points) on 16 vCPUs (AMD EPYC).", "r²SCAN single point (10 atoms, 500 k-points): 24 s on 4 vCPUs (AMD EPYC).", "Together these used 7.7 vCPU-minutes."]}}